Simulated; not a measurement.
{"formula": "SrCuScS3", "space_group": "P2_1/m", "property": "orbital make-up of the electronic states", "method": {"name": "r²SCAN, with Löwdin's projections of the states", "program": "our DFT code", "known_error": "In our tests on 61 crystals, our DFT code and VASP agreed within 0.05 eV on a centre and 1 point on a share nine times in ten, but another choice of orbitals often changes a share by 10 to 60% of itself, and typically moves a centre by 0.1 eV, or by 0.3 for an early metal's d and 0.7 for a metal's p."}, "notes": ["Our DFT code projects the states on free atoms' orbitals, made orthogonal by Löwdin's method, and our own script averages over energy, so counts and shares are approximate.", "A shell's centre is the mean energy of the middle 80% of its filled states, over all its element's atoms, and its marks are the means around their 10% and 90% points. Its count includes its share of the bonds, so a formally empty shell has one too.", "Energies are from the valence-band top, and states are counted down to −12 eV, or −17 for Sc 3d and S 3p. A shell may have gaps between its marks, so its centre is a mean and needn't be a level. Weight in a distant band can pull a mark far out, and the centre too.", "The shares of the highest filled and the lowest empty state are means over any states that are degenerate with them. Those within 0.3 eV can differ, since a flatter band nearby can outweigh that state.", "The rest of the states lies in shells that aren't named, such as most elements' outer s, or in no orbital, as between the atoms. Most metals' empty p shells aren't projected on, so their neighbours' counts and shares take in part of that weight.", "The empty d shell of Sr is projected on for the shares, and not for the counts.", "The d shells of Sr and Sc are wide enough to take in part of the neighbours' states, so their weight in the filled states can be too high.", "The remaining notes are on the crystal's structure and ground state.", "r²SCAN puts Cu's and Ag's filled d levels too high, so such a compound's gap is typically 0.6 to 1.1 eV too narrow, and can close."], "caution": "The crystal's structure or ground state is in some doubt; see the notes after the results.", "structure": {"cell": {"a": 7.958, "b": 3.818, "c": 8.545, "beta": 105.77}, "sites": [["Sr", "2e", 0.2007, 0.25, 0.2438], ["Cu", "2e", 0.0856, 0.25, 0.5907], ["Sc", "2e", 0.6751, 0.25, 0.1612], ["S", "2e", 0.1097, 0.25, 0.8647], ["S", "2e", 0.5509, 0.25, 0.8436], ["S", "2e", 0.7725, 0.25, 0.4728]], "relaxed_in": "r²SCAN", "starting_structure": "a calculated one from the Open Quantum Materials Database"}, "values": {"filled_shells": {"Cu 3d": {"electrons_per_atom": 9.7, "centre_eV": -2.27, "lower_mark_eV": -4.1, "upper_mark_eV": -0.9}, "Sc 3d": {"electrons_per_atom": 1.6, "centre_eV": null, "lower_mark_eV": null, "upper_mark_eV": -1.4}, "S 3p": {"electrons_per_atom": 5.0, "centre_eV": -3.39, "lower_mark_eV": -5.0, "upper_mark_eV": -1.3}}, "shares_within_0.3_eV_of_the_valence_band_top_percent": {"Cu 3d": 46, "S 3p": 46, "Sc 3d": 4, "Sr 4d": 2, "the rest": 2}, "shares_within_0.3_eV_of_the_conduction_band_bottom_percent": {"Sc 3d": 65, "Sr 4d": 21, "S 3p": 6, "Cu 3d": 2, "the rest": 6}, "shares_of_the_highest_filled_state_percent": {"S 3p": 51, "Cu 3d": 43, "Sc 3d": 3, "Sr 4d": 2, "the rest": 1}, "shares_of_the_lowest_empty_state_percent": {"Sc 3d": 64, "Sr 4d": 25, "S 3p": 4, "Cu 3d": 1, "the rest": 6}}, "ground_state": {"method": "r²SCAN", "program": "our DFT code", "energy_above_hull_meV_per_atom": 16, "magnetic_order": "none"}, "notes_on_the_results": {"notes": ["Part of Sc 3d lies far down, among the s bands, which pull its lower mark down to −9.8 eV, and can pull its centre too, which comes out at −3.59 eV, so neither is given as a value.", "The remaining notes are on the crystal's structure and ground state.", "The crystal lies 16 meV per atom above another structure of this formula, one from Alexandria in space group Cmcm."]}, "run_times": {"this_property": ["Our DFT code, r²SCAN single point with density of states, 2 runs (12 atoms, 128 k-points, 840-point k-mesh for the density of states): 28 to 29 s each on 16 vCPUs (AMD EPYC).", "Of these, the runs added for the analysis of the shells (methods run: r²SCAN) used 7.5 vCPU-minutes.", "Of these, the runs added for the analysis of the band edges (methods run: r²SCAN) used 7.7 vCPU-minutes.", "A calculation may also rest on runs that weren't added for it."]}}